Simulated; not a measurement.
{"formula": "SrMgCuZn2", "space_group": "Imm2", "property": "plasma frequency and Fermi velocity", "method": {"name": "r²SCAN", "program": "The DFT code and BoltzTraP2 26.3.1", "known_error": "In our tests on 28 metals, its plasma frequencies missed the measured ones by 13% in the median and were mostly too high, most of all in the magnets Fe and FeSn, at 1.7 and 2.6 times the measured."}, "notes": ["BoltzTraP2 interpolated the bands from 787 irreducible k-points. The sums over the Fermi surface are at 300 K, without spin–orbit coupling. The plasma frequency is Drude's, unscreened. All electrons are taken to have one mean free path λ, which isn't calculated. Correlations that make electrons heavier are left out."], "values": {"plasma_frequency_eV": 6.03, "rms_fermi_velocity_1e5_m_per_s": 7.37, "resistivity_times_mean_free_path_1e-16_ohm_m2": 10.7, "lowest_plasma_frequency_eV": 5.72, "highest_plasma_frequency_eV": 6.24, "resistivity_times_mean_free_path_along_best_axis_1e-16_ohm_m2": 9.7, "resistivity_times_mean_free_path_along_worst_axis_1e-16_ohm_m2": 13.3}, "structure": {"cell": {"a": 4.208, "b": 4.282, "c": 11.62}, "sites": [["Sr", "2a", 0, 0, 0], ["Mg", "2b", 0, 0.5, 0.2441], ["Cu", "2a", 0, 0, 0.6076], ["Zn", "2a", 0, 0, 0.3906], ["Zn", "2b", 0, 0.5, 0.7398]], "relaxed_in": "r²SCAN", "starting_structure": "a calculated one from the Alexandria database"}, "ground_state": {"method": "r²SCAN", "program": "dft", "energy_above_hull_meV_per_atom": 69, "magnetic_order": "none"}, "notes_on_the_results": {"notes": ["The plasma frequency is 6.24 eV along b, 6.13 along a and 5.72 along c, with a root mean square of 6.03. On their own k-mesh, these sums have 0.54 states per eV and atom at the Fermi level.", "The resistivity times λ is 9.70 × 10⁻¹⁶ Ω m² along b, 9.81 along a and 13.3 along c, with a harmonic mean of 10.7."]}, "run_times": {"this_property": ["r²SCAN single point with band energies, 4 runs (5 atoms, 480 k-points): from 19 s (bands at 130 k-points) to 35 s (bands at 320 k-points) on 4 vCPUs (AMD EPYC), summing to 1.9 min.", "r²SCAN single point with band energies (5 atoms, 480 k-points, bands at 787 k-points): 12 s on 16 vCPUs (AMD EPYC).", "BoltzTraP2, band interpolation and Boltzmann transport, 3 runs (5 atoms, 5 bands): from 11 s (130 irreducible k-points) to 16 s (787 irreducible k-points) on 4 vCPUs, summing to 41 s.", "Together these used 13 vCPU-minutes."]}}